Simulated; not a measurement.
{"formula": "Na2MoTe4O12", "space_group": "C2/c", "property": "relaxed structure and formation energy", "method": {"name": "r²SCAN", "program": "our DFT code", "known_error": "On oxides and halides in our tests, it missed measured formation enthalpies by 0.07 eV per atom and volumes by 1% on average. Its competing phases and elements may have used any of our builds. Put on one zero, their energies agreed within 0.13 meV per atom in nine of ten, but about one magnetic run in fifty ended in another state."}, "notes": ["A learned potential took the relaxation's first steps, and DFT finished it. No distortion of lower symmetry was looked for, except any that an order of spins or orbitals brings, so the crystal may be unstable against one.", "The values with spin–orbit coupling rest on a further run, with no atom moved. All the others leave it out. In our tests on six compounds, our DFT code and VASP differed by 0.01 eV per atom on average in the coupling's effect on the formation energy.", "The hull is built from a list of measured and predicted phases of these elements, in the same method. Most of those were relaxed by a learned potential and then loosely by DFT, which in a few left the potential's cell as it was.", "In our tests the cohesive energies of 22 transition metals missed by 0.4 eV per atom on average, and a compound carries its elements' errors in proportion.", "A label such as Te1 counts that element's sites, in the structure's order.", "The formation energy is relative to bcc Na, bcc Mo, trigonal Te and O₂ molecules.", "Our list of phases has no other structure of this formula, so none was compared.", "The gap in r²SCAN is typically 20 to 30% too narrow, by our tests."], "values": {"formation_energy_eV_per_atom": -1.498, "energy_above_hull_meV_per_atom": 0, "cohesive_energy_eV_per_atom": 4.18, "band_gap_eV": 2.83, "gap_is_direct": false, "least_direct_gap_eV": 2.86, "density_g_per_cm3": 5.08, "volume_Å3_per_atom": 14.51, "magnetic_order": "none", "formation_energy_with_spin_orbit_eV_per_atom": -1.486, "band_gap_with_spin_orbit_eV": 2.81, "least_direct_gap_with_spin_orbit_eV": 2.84, "dimensions_of_bonding": 3, "is_polar": false, "nearest_neighbours_Å": {"Mo–O": 1.74, "Te–O": 1.84, "Na–O": 2.34}, "neighbours": {"Na": "7 O at 2.34 to 2.74 Å [1 more O at 3.19 Å]", "Mo": "6 O (2 at 1.74, 2 at 1.94 and 2 at 2.17 Å) [MoO₆ octahedron, uneven bonds, angles 77 to 103°]", "Te1": "3 O (1 at 1.84, 1 at 1.88 and 1 at 1.96 Å) [TeO₃ trigonal pyramid]", "Te2": "5 O (3 at 1.87 to 2.04 and 2 at 2.30 to 2.37 Å)", "O1": "1 Te at 1.84 Å and 1 Mo at 2.17 Å (Te–O–Mo 137°)", "O2": "1 Mo at 1.74 Å", "O3": "1 Mo at 1.94 Å, 1 Te at 1.99 Å (Mo–O–Te 130°) and 1 Na at 2.34 Å", "O4": "2 Te at 1.88 and 2.30 Å and 2 Na at 2.39 and 2.40 Å", "O5": "2 Te at 1.96 and 2.04 Å (123° apart) and 2 Na at 2.51 and 2.74 Å", "O6": "2 Te at 1.87 and 2.37 Å and 2 Na at 2.53 and 2.71 Å"}, "shortest_distances_of_other_pairs_Å": {"Na–Na": 3.27, "Na–Mo": 3.66}, "lowest_mixture_of_other_formulas": [{"formula": "TeO2", "space_group": "P4_32_12", "share_of_atoms": 0.632, "formation_energy_eV_per_atom": -1.056, "structure_is_from": "the Materials Project"}, {"formula": "Na2MoO4", "space_group": "Fd-3m", "share_of_atoms": 0.368, "formation_energy_eV_per_atom": -2.239, "structure_is_from": "the Materials Project"}], "energy_above_that_mixture_meV_per_atom": -6}, "measured": ["Measured at an unlisted temperature: a = 17.341 Å, b = 5.826 Å, c = 11.268 Å and β = 104.38° (Inorganic Chemistry, 1999; COD 4322507). The relaxed volume is the same. In the measured cell, the relaxed fractional coordinates put every atom within 0.04 Å of its measured place.", "Measured: density 5.086 g/cm³ (calculated from X-ray cell, X-ray diffraction)."], "structure": {"cell": {"a": 17.352, "b": 5.812, "c": 11.321, "beta": 104.97}, "sites": [["Na", "8f", 0.21, 0.2315, 0.2629], ["Mo", "4e", 0, 0.3359, 0.25], ["Te", "8f", 0.0958, 0.2229, 0.5952], ["Te", "8f", 0.1559, 0.3227, 0.9332], ["O", "8f", 0.0128, 0.3763, 0.6347], ["O", "8f", 0.0244, 0.1498, 0.1449], ["O", "8f", 0.1097, 0.3997, 0.3387], ["O", "8f", 0.1598, 0.1522, 0.7514], ["O", "8f", 0.1624, 0.4921, 0.5889], ["O", "8f", 0.2428, 0.0753, 0.073]], "relaxed_in": "r²SCAN", "before_relaxation": {"source": "a measured one from the Crystallography Open Database", "space_group": "C2/c", "cell": {"a": 17.341, "b": 5.826, "c": 11.268, "beta": 104.38}, "sites": [["Na", "8f", 0.2104, 0.2275, 0.2653], ["Mo", "4e", 0, 0.3401, 0.25], ["Te", "8f", 0.096, 0.224, 0.5948], ["Te", "8f", 0.1559, 0.3271, 0.9323], ["O", "8f", 0.012, 0.3737, 0.6336], ["O", "8f", 0.0247, 0.1555, 0.145], ["O", "8f", 0.1098, 0.3975, 0.3389], ["O", "8f", 0.1583, 0.1515, 0.7508], ["O", "8f", 0.1623, 0.4921, 0.5888], ["O", "8f", 0.2432, 0.0723, 0.0735]]}}, "notes_on_the_results": {"notes": ["Through its 7 O, Na shares faces with 2 Na, edges with 4 Te, and corners with 1 Mo and 5 Te. Through its 6 O, Mo shares corners with 2 Na and 4 Te. Through its 3 O, Te1 shares an edge with 1 Na, and corners with 2 Na, 1 Mo and 2 Te (Te–O–Te 123 to 127°). Through its 5 O, Te2 shares edges with 3 Na and 1 Te, and corners with 3 Na, 1 Mo and 2 Te (Te–O–Te 123 to 127°).", "The relaxed crystal is itself among the listed phases, one from the Materials Project, and the Materials Project or the COD lists a sample in its space group.", "No moments survive from a start with parallel spins.", "The band gap is indirect, from a point near k = (0.06, 0, 0.25) to Γ. At their nearest, the two edges' k-points lie 0.15 Å⁻¹ apart. The least direct gap lies at a point near k = (0, 0, 0.11). Here k is in the reciprocal axes of the conventional cell."]}, "run_times": {"relaxation_and_ground_state": ["The learned potential PET-MAD, first guess at the structure, which DFT may not use (38 atoms): 11 s on 4 vCPUs (AMD EPYC).", "Our DFT code, r²SCAN single point, 2 runs (38 atoms): 12 s (80 k-points) and 13 s (25 k-points, spin-polarised) on 16 vCPUs (AMD EPYC).", "Our DFT code, r²SCAN single point (38 atoms, 15 k-points): 17 s on 4 vCPUs (AMD EPYC).", "Our DFT code, r²SCAN relaxation (38 atoms, 25 k-points, 10 steps): 23 s on 16 vCPUs (AMD EPYC).", "Our DFT code, r²SCAN single point with band energies, 3 runs (38 atoms, 25 k-points): from 10 s (bands at 10 k-points) to 31 s (bands at 64 k-points) on 16 vCPUs (AMD EPYC), summing to 56 s.", "Our DFT code, r²SCAN+SOC single point with band energies (38 atoms, 15 k-points, bands at 13 k-points): 34 s on 16 vCPUs (AMD EPYC).", "Together these used 39 vCPU-minutes."]}}